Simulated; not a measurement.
{"formula": "Ti8CoAu3", "space_group": "P4/mmm", "property": "plasma frequency and Fermi velocity", "method": {"name": "r²SCAN", "program": "The DFT code and BoltzTraP2 26.3.1", "known_error": "In our tests on 28 metals, its plasma frequencies missed the measured ones by 13% in the median and were mostly too high, most of all in the magnets Fe and FeSn, at 1.7 and 2.6 times the measured."}, "notes": ["BoltzTraP2 interpolated the bands from 14240 irreducible k-points. The sums over the Fermi surface are at 300 K, without spin–orbit coupling. The plasma frequency is Drude's, unscreened. All electrons are taken to have one mean free path λ, which isn't calculated. Correlations that make electrons heavier are left out.", "These are the figures of the magnetic order that is given, and can change much with that order.", "The remaining notes are on the crystal's structure and ground state.", "r²SCAN puts the magnetic metals Cr, Fe and Co too low in energy beside many of their compounds, so one that has been made can seem unstable, most of all where that element is among its competing phases.", "r²SCAN can give a metal moments that are too large, or that the real one lacks, and can choose the wrong order."], "caution": "The crystal's structure or ground state is in some doubt; see the notes after the results.", "structure": {"cell": {"a": 3.001, "c": 21.764}, "sites": [["Ti", "2g", 0, 0, 0.1535], ["Ti", "2g", 0, 0, 0.3279], ["Ti", "2h", 0.5, 0.5, 0.0687], ["Ti", "2h", 0.5, 0.5, 0.413], ["Co", "1a", 0, 0, 0], ["Au", "1b", 0, 0, 0.5], ["Au", "2h", 0.5, 0.5, 0.2413]], "relaxed_in": "r²SCAN", "starting_structure": "a guess, made by putting other elements into a structure that a learned potential had relaxed, and scaling its cell"}, "values": {"plasma_frequency_eV": 3.11, "rms_fermi_velocity_1e5_m_per_s": 3.57, "resistivity_times_mean_free_path_1e-16_ohm_m2": 19.7, "lowest_plasma_frequency_eV": 1.64, "highest_plasma_frequency_eV": 3.63, "resistivity_times_mean_free_path_along_best_axis_1e-16_ohm_m2": 14.5, "resistivity_times_mean_free_path_along_worst_axis_1e-16_ohm_m2": 67.2}, "ground_state": {"method": "r²SCAN", "program": "dft", "energy_above_hull_meV_per_atom": 62, "magnetic_order": "antiferromagnetic", "kind_of_order_is_decided_in_this_method": false}, "notes_on_the_results": {"notes": ["The plasma frequency is 3.63 eV in the ab plane and 1.64 along c, with a root mean square of 3.11. On their own k-mesh, these sums have 0.48 states per eV and atom at the Fermi level.", "The resistivity times λ is 14.5 × 10⁻¹⁶ Ω m² in the ab plane and 67.2 along c, with a harmonic mean of 19.7.", "The remaining notes are on the crystal's structure and ground state.", "The magnetic order is undecided, since the lowest states are too close to rank with confidence."]}, "run_times": {"this_property": ["r²SCAN single point with band energies, 82 runs (24 atoms, 256 k-points, spin-polarised): from 47 s (bands at 81 k-points) to 6.0 min (bands at 356 k-points) on 16 vCPUs, summing to 3.2 h.", "BoltzTraP2, band interpolation and Boltzmann transport, 6 runs (24 atoms, 34 bands): from 6 s (42 irreducible k-points) to 78 s (2,599 irreducible k-points) on 4 vCPUs (AMD EPYC), summing to 2.0 min.", "BoltzTraP2, band interpolation and Boltzmann transport, 2 runs (24 atoms, 34 bands): 8.0 min (6,798 irreducible k-points) and 21 min (14,240 irreducible k-points) on 32 vCPUs (AMD EPYC).", "Together these used 66 vCPU-hours."]}}